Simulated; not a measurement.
{"formula": "InP", "space_group": "F-43m", "property": "point defect", "of": {"defect": "interstitial Cu"}, "method": {"name": "DD-RSH-CAM supercell at one k-point, with the atoms relaxed from where r²SCAN+rVV10 left them after a search in PBEsol, and corrected for its size, with r²SCAN+rVV10's changes of energy in a larger supercell of 128 atoms", "program": "VASP 6.6.1, with our DFT code for the band gap and the permittivities, and pydefect 0.10.1 for the correction", "known_error": "Only four levels of V to Ni in semiconductors were checked, which were 0.5 eV from measured ones on average and up to 1.2; those tests had no larger supercell and no relaxation in the hybrid. This method failed a later check on impurities of many sorts, though it would have passed without the cases in Ge. It missed 6 of 24 measured levels, and we allowed at most a fifth. With each missed one put at a band edge, it was off by 19% of the gap on average, and a guess of mid-gap by 28%. That leaves out 82 more, which it hadn't settled or hadn't been run for. Of the 17 in hosts other than Ge it missed 3, and was off by 14%, against that guess's 25%."}, "notes": ["Charges from +3 to −1 were calculated, in a supercell of 54 atoms whose images lie 12.5 Å apart. There, at one mean-value k-point, away from Γ, VASP relaxed 14 defect structures with PBEsol, and then, with r²SCAN+rVV10, the best at each charge that the defect held. A relaxation stops, often at its first step in the second functional, once it is predicted to gain under 4 meV more in the first or 8 meV in the second, and that gain is counted. One that runs out of steps may have up to 50 meV left. The size correction (after Kumagai and Oba) uses a static permittivity of 12.5.", "Where Cu has a partly filled d or f shell, its levels are less sure, since its starting structures and spins come from semilocal functionals, and a hybrid too can misplace such a shell.", "Only its likeliest places were calculated, so a lower one may have been missed. Only the nearest neighbours are listed, so longer bonds may be left out.", "A shallow level's depth isn't the hybrid's own, since the model takes its mass and permittivity from the study in r²SCAN."], "caution": "The crystal's structure or ground state is in some doubt; see the notes after the results.", "structure": {"cell": {"a": 5.886}, "sites": [["In", "4a", 0, 0, 0], ["P", "4c", 0.25, 0.25, 0.25]], "relaxed_in": "r²SCAN+rVV10", "starting_structure": "a measured one from the Crystallography Open Database"}, "values": {"host_band_gap_eV": 1.46, "stable_charges": [1, 0], "transition_levels": [{"charges": "+1/0", "above_valence_band_eV": 1.46, "below_conduction_band_eV": 0.0, "kind": "shallow donor"}]}, "ground_state": {"method": "r²SCAN+rVV10", "program": "our DFT code", "energy_above_hull_meV_per_atom": 0, "magnetic_order": "none"}, "notes_on_the_results": {"notes": ["VASP then relaxed the perfect cell and three of the defect's structures in DD-RSH-CAM, on the same lattice but without dispersion forces. The perfect cell's atoms hardly moved. The valence-band top is the perfect cell's highest level, moved by r²SCAN's step from its k-point to the true top, and the gap of 1.5 eV is DD-RSH-CAM's by our DFT code. DD-RSH-CAM's share of exact exchange falls from 100% at short range to 10% at long range, which is the inverse of the crystal's electronic permittivity, and is half way between at 0.4 Å.", "With r²SCAN+rVV10, VASP also relaxed the states that are stable or nearly so in a larger supercell, of 128 atoms whose images lie 16.6 Å apart, and corrected them likewise. That changed their energies by +0.01 eV at +1. DD-RSH-CAM wasn't run in that cell, and its energies at those charges are given the same changes.", "As the Fermi level rises through the gap, the defect's charge goes from +1 to 0. (+1/0) is shallow: no deeper state of its electron was found, and a hydrogen-like model with a calculated band mass of 0.097 free-electron masses binds it by under 0.01 eV. No negative state was found to be stable in the gap.", "Counting from the valence-band top, the study from r²SCAN+rVV10's energies, in HSE06's gap of 1.4 eV, has (+1/0) shallow, under 0.01 eV from the conduction-band bottom by a hydrogen-like model.", "At a charge of +1, it has 3 P at 2.41 Å and 3 In at 2.78 Å.", "The defect's own relaxation in DD-RSH-CAM gained 0.04 eV at +1, 0.03 eV at 0 and 0.05 eV at −1.", "The functionals r²SCAN+rVV10, HSE06 and DD-RSH-CAM agree that this defect can turn positive (a donor level), and that it is stable at a charge of +1 and 0. A level counts here however deep it is, and needn't dope the crystal. The one level that can be compared is (+1/0): r²SCAN+rVV10, HSE06 and DD-RSH-CAM make it shallow by the same hydrogen-like model, and differ by 1% of the gap. These results aren't independent: each hybrid starts from r²SCAN+rVV10's structures and spins and tries no other charge, and r²SCAN+rVV10 takes HSE06's band edges.", "Across a series of dopants between the atoms in this crystal, r²SCAN+rVV10, HSE06 and DD-RSH-CAM agree on the trend of the levels that all three give as values. Among 13 dopants, 31 pairs of those levels have the same charges and lie at least 5% of the gap apart in some functional, and all three put 31 of these pairs in the same order. That leaves out any level that one of them doesn't settle, on which they may agree less. On whether a dopant can turn positive, negative, both or neither anywhere in the gap, they agree for 12 of the 13 whose stable charges all three give.", "The remaining notes are on the crystal's structure and ground state.", "At its size, the gap in r²SCAN+rVV10 is typically 20 to 40% too narrow, by our tests, and can be under half the real one."]}, "run_times": {"this_property": ["Our DFT code, r²SCAN DFPT permittivity and Born charges with their ground state (2 atoms, 432 k-points, 2,000-point k-mesh for the density and further k-points of its own for the field's response): 9 s on 4 vCPUs (Intel Xeon).", "Our DFT code, RPA@r²SCAN dielectric matrix at one q-point with its ground state (2 atoms, 2×2×2 k-mesh, 458 empty bands, 150 eV screening cutoff): 2 s on 4 vCPUs (AMD EPYC).", "Our DFT code, DD-RSH-CAM single point (2 atoms, 7×7×7 k-mesh): 8 s on 16 vCPUs (AMD EPYC).", "Our DFT code, DD-RSH-CAM's screened stand-in single point with band energies (2 atoms, 7×7×7 k-mesh, bands at 2 k-points): 17 s on 16 vCPUs (AMD EPYC).", "Our DFT code, r²SCAN single point, 2 runs (2 atoms): 2 s (6×6×6 k-mesh) and 3 s (9×9×9 k-mesh) on 4 vCPUs (Intel Xeon).", "Our DFT code, r²SCAN single point with band energies, 3 runs (2 atoms): from 4 s (7×7×7 k-mesh, bands at 4 k-points) to 7 s (6×6×6 k-mesh, bands at 45 k-points) on 4 vCPUs, summing to 17 s.", "Our DFT code, HSE06 single point with band energies (2 atoms, 7×7×7 k-mesh, bands at 2 k-points): 11 s on 16 vCPUs (AMD EPYC).", "Our DFT code, r²SCAN DFPT Γ-point phonons, permittivity and Born charges with their ground state (2 atoms, 432 k-points, 2,000-point k-mesh for the density and further k-points of its own for the field's response): 14 s on 4 vCPUs (AMD EPYC).", "pydefect, finite-size charge corrections, 20 runs: 2 to 3 s each on 4 vCPUs, summing to 44 s.", "Its runs, timed or not, include those on the perfect crystal, and the semilocal search for the defect's structures."]}}